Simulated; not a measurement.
{"formula": "FePSe", "space_group": "Pmn2_1", "property": "band gap", "method": {"name": "HSE06, without phonons or spin–orbit coupling", "program": "dft", "known_error": "In our tests HSE06 left no gap in two magnets that are measured to have one of about 1 eV or more."}, "notes": ["The calculation keeps the crystal's symmetry, so it could miss a gap that needs orbitals or charges to order, or atoms to pair.", "The remaining notes are on the crystal's structure and ground state.", "r²SCAN can give a metal moments that are too large, or that the real one lacks, and can choose the wrong order."], "values": {"band_gap_eV": 0.0}, "structure": {"cell": {"a": 3.247, "b": 4.836, "c": 5.7}, "sites": [["Fe", "2a", 0, 0.2342, 0], ["P", "2a", 0, 0.0539, 0.3605], ["Se", "2a", 0, 0.4332, 0.6214]], "relaxed_in": "r²SCAN", "starting_structure": "a calculated one from the Open Quantum Materials Database"}, "ground_state": {"method": "r²SCAN", "program": "dft", "energy_above_hull_meV_per_atom": 77, "band_gap_eV": 0.0, "magnetic_order": "antiferromagnetic"}, "notes_on_the_results": {"notes": ["The valence and conduction bands overlap, by at least 0.08 eV.", "The remaining notes are on the crystal's structure and ground state.", "Another structure of this formula, one from OQMD in space group P2_1/c, lies 74 meV per atom below the crystal."]}, "run_times": {"this_property": ["HSE06 single point with band energies, 2 runs (6 atoms, 250 k-points, spin-polarised): 95 s (bands at 8 k-points) and 2.1 min (bands at 10 k-points) on 16 vCPUs (Intel Xeon).", "PBEsol+U single point, 6 runs (6 atoms, 45 k-points, spin-polarised): 8 to 14 s each on 4 vCPUs (Intel Xeon), summing to 69 s.", "PBEsol+U search for the lowest filling of the orbitals (6 atoms, 45 k-points, spin-polarised, light settings): 89 s on 4 vCPUs (Intel Xeon).", "Together these used 70 vCPU-minutes."]}}